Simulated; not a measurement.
{"formula": "MgGa2F6", "space_group": "C2/c", "property": "electric field gradients and quadrupole couplings", "method": {"name": "r²SCAN", "program": "dft", "known_error": "In our tests on 74 crystals, 83 quadrupole couplings of various elements lay typically 10% from the measured ones, and within 25% four times in five, though small ones can be far off."}, "notes": ["The gradients are for atoms at rest. Vzz is the tensor's principal value of largest size. A coupling is the size of eQVzz/h, for the isotope's tabulated quadrupole moment Q (Stone, IAEA, INDC(NDS)-0833, 2021). A site's number counts its element's sites in the structure's order.", "The remaining notes are on the crystal's structure and ground state.", "The gap of a halide in r²SCAN is typically 25 to 35% too narrow, by our tests."], "values": {"sites": {"Mg": {"Vzz_1e21_V_per_m2": -1.33, "asymmetry": 0.78, "isotope": "25Mg", "quadrupole_coupling_size_MHz": 6.41, "highest_NQR_line_MHz": 1.76}, "Ga": {"Vzz_1e21_V_per_m2": -10.3, "asymmetry": 0.52, "Vzz_axis": "at 59° to its shortest bond (to F)", "isotope": "69Ga", "quadrupole_coupling_size_MHz": 42.4, "highest_NQR_line_MHz": 22.2}, "F1": {"Vzz_1e21_V_per_m2": 7.51, "asymmetry": 0.77}, "F2": {"Vzz_1e21_V_per_m2": 10.1, "asymmetry": 0.33}, "F3": {"Vzz_1e21_V_per_m2": 11.1, "asymmetry": 0.5}}}, "structure": {"cell": {"a": 14.143, "b": 8.309, "c": 4.735, "beta": 107.28}, "sites": [["Mg", "4e", 0, 0.121, 0.25], ["Ga", "8f", 0.1977, 0.151, 0.8464], ["F", "8f", 0.0816, 0.0764, 0.9839], ["F", "8f", 0.095, 0.2447, 0.5397], ["F", "8f", 0.2571, 0.4413, 0.4581]], "relaxed_in": "r²SCAN", "starting_structure": "a calculated one from the Alexandria database"}, "ground_state": {"method": "r²SCAN", "program": "dft", "energy_above_hull_meV_per_atom": 94, "magnetic_order": "none"}, "notes_on_the_results": {"notes": ["By Löwdin's projections, Ga's p orbital along the axis of Vzz holds 0.59 electrons, and the two across it 0.31 each on average. These counts move charge from anions to cations, so they compare only between sites with like neighbours, and to about 0.03 electron. In our tests such counts followed large changes of a gradient, but not always those of about 10%."]}, "run_times": {"this_property": ["r²SCAN single point with electric field gradients (18 atoms, 144 k-points): 8 s on 16 vCPUs (AMD EPYC).", "r²SCAN single point (18 atoms, 144 k-points): 13 s on 16 vCPUs (AMD EPYC).", "Together these used 5.6 vCPU-minutes."]}}